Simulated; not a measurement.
{"formula": "Sc3CoBi", "space_group": "P2_1/m", "property": "relaxed structure and formation energy", "method": {"name": "r²SCAN", "program": "our DFT code", "known_error": "On magnetic metals in our tests, it missed measured formation enthalpies by 0.08 eV per atom and volumes by 2% on average. Its competing phases and elements may have used any of our builds. Put on one zero, their energies agreed within 0.13 meV per atom in nine of ten, but about one magnetic run in fifty ended in another state."}, "notes": ["A learned potential took the relaxation's first steps, and DFT finished it. No distortion of lower symmetry was looked for, except any that an order of spins or orbitals brings, so the crystal may be unstable against one.", "The values with spin–orbit coupling rest on a further run, with no atom moved and the spins started along c. All the others leave it out. In our tests on six compounds, our DFT code and VASP differed by 0.01 eV per atom on average in the coupling's effect on the formation energy.", "The hull is built from a list of measured and predicted phases of these elements, in the same method. Most of those were relaxed by a learned potential and then loosely by DFT, which in a few left the potential's cell as it was.", "In our tests the cohesive energies of 22 transition metals missed by 0.4 eV per atom on average, and a compound carries its elements' errors in proportion.", "Without spin–orbit coupling, which lowers free atoms of Tl, Pb, Bi and Po, the cohesive energy is too high.", "The states at the Fermi level are averaged over about 0.1 eV.", "A label such as Sc1 counts that element's sites, in the structure's order.", "The formation energy is relative to hcp Sc (ferromagnetic in r²SCAN, unlike the real metal; the moments lower that metal by about 40 meV per Sc atom), ferromagnetic fcc Co (lower in r²SCAN than its usual form) and rhombohedral Bi.", "Our list of phases has no other structure of this formula, so none was compared.", "r²SCAN puts the magnetic metals Cr, Fe and Co too low in energy beside many of their compounds, so one that has been made can seem unstable, most of all where that element is among its competing phases. In our tests, the formation energies of CoSb, Co₂P, Zr₂Co, HfCo₂, FeGe, FeSi and Cr₃Si lay about 0.1 to 0.2 eV per atom above measured ones, but those of Pt's alloys with Cr or Fe (CrPt₃, FePt, FePt₃ and Fe₃Pt) lay about as far below."], "caution": "Some of these results are doubtful; see the notes after them.", "values": {"formation_energy_eV_per_atom": -0.436, "energy_above_hull_meV_per_atom": 78, "cohesive_energy_eV_per_atom": 4.25, "band_gap_eV": 0.0, "states_at_fermi_level_per_eV_per_atom": 0.64, "unenhanced_sommerfeld_coefficient_mJ_per_K2_per_mol_of_atoms": 1.51, "density_g_per_cm3": 6.15, "volume_Å3_per_atom": 21.77, "magnetic_order": "antiferromagnetic", "kind_of_order_is_decided_in_this_method": true, "net_moment_μB_per_formula_unit": 0.0, "formation_energy_with_spin_orbit_eV_per_atom": -0.421, "band_gap_with_spin_orbit_eV": 0.0, "states_at_fermi_level_with_spin_orbit_per_eV_per_atom": 0.65, "dimensions_of_bonding": 3, "is_polar": false, "nearest_neighbours_Å": {"Sc–Co": 2.44, "Sc–Bi": 3.05}, "neighbours": {"Sc1": "3 Co (1 at 2.60 and 2 at 2.70 Å), 3 Bi (2 at 3.12 and 1 at 3.35 Å) and 5 Sc (2 at 3.19, 1 at 3.32 and 2 at 3.35 Å)", "Sc2": "1 Co at 2.44 Å, 3 Bi (2 at 3.05 and 1 at 3.09 Å) and 7 Sc (2 at 3.13, 4 at 3.19 and 1 at 3.65 Å)", "Sc3": "3 Co (1 at 2.59 and 2 at 2.75 Å), 3 Bi (1 at 3.11 and 2 at 3.25 Å) and 6 Sc at 3.19 to 3.65 Å", "Co": "7 Sc at 2.44 to 2.75 Å and 2 Co at 2.46 Å", "Bi": "9 Sc at 3.05 to 3.35 Å"}, "shortest_distances_of_other_pairs_Å": {"Co–Bi": 3.91}, "lowest_mixture_of_other_formulas": [{"formula": "Sc2Bi", "space_group": "P4/nmm", "share_of_atoms": 0.6, "formation_energy_eV_per_atom": -0.66, "structure_is_by_analogy": true}, {"formula": "ScCo", "space_group": "Pm-3m", "share_of_atoms": 0.4, "formation_energy_eV_per_atom": -0.295, "structure_is_from": "the Materials Project"}], "energy_above_that_mixture_meV_per_atom": 78}, "structure": {"cell": {"a": 7.478, "b": 4.121, "c": 7.799, "beta": 115.08}, "sites": [["Sc", "2e", 0.0325, 0.25, 0.2442], ["Sc", "2e", 0.3268, 0.25, 0.9119], ["Sc", "2e", 0.6868, 0.25, 0.406], ["Co", "2e", 0.0677, 0.25, 0.5899], ["Bi", "2e", 0.6778, 0.25, 0.8011]], "relaxed_in": "r²SCAN", "before_relaxation": {"source": "a calculated one from the Alexandria database", "space_group": "P2_1/m", "cell": {"a": 7.518, "b": 4.106, "c": 7.851, "beta": 115.01}, "sites": [["Sc", "2e", 0.0322, 0.25, 0.2427], ["Sc", "2e", 0.3276, 0.25, 0.9125], ["Sc", "2e", 0.6845, 0.25, 0.406], ["Co", "2e", 0.0677, 0.25, 0.59], ["Bi", "2e", 0.6767, 0.25, 0.7995]]}}, "notes_on_the_results": {"notes": ["DFT often gives a metal weak moments that the real one lacks, so this one's may not be real."]}, "run_times": {"relaxation_and_ground_state": ["The learned potential PET-OMat, first guess at the structure, which DFT may not use (10 atoms): 9 s on 4 vCPUs (AMD EPYC).", "Our DFT code, r²SCAN single point, 2 runs (10 atoms): 27 s (200 k-points, light settings) and 52 s (48 k-points, spin-polarised) on 4 vCPUs.", "Our DFT code, r²SCAN single point, 17 runs (spin-polarised): from 15 s (10 atoms, 200 k-points, light settings) to 1.8 min (20 atoms, 112 k-points, light settings) on 16 vCPUs, summing to 12 min.", "Our DFT code, r²SCAN relaxation (10 atoms, 180 k-points, spin-polarised, 6 steps): 46 s on 16 vCPUs (AMD EPYC).", "Our DFT code, r²SCAN single point with band energies (20 atoms, 210 k-points, bands at 179 k-points, spin-polarised): 1.7 min on 16 vCPUs (AMD EPYC).", "Our DFT code, r²SCAN single point with density of states (20 atoms, 48 k-points, 384-point k-mesh for the density of states, spin-polarised): 61 s on 16 vCPUs (AMD EPYC).", "Our DFT code, r²SCAN+SOC single point with density of states (20 atoms, 48 k-points, 384-point k-mesh for the density of states): 3.5 min on 16 vCPUs (AMD EPYC).", "Together these used 5.2 vCPU-hours."]}}